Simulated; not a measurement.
{"formula": "Sr2Au6Ga", "space_group": "Fm-3m", "property": "Bader charges", "method": {"name": "r²SCAN, with Bader's analysis of the density", "program": "our DFT code", "known_error": "In our tests on over 100 crystals, our DFT code's and VASP's mean charges of an element differed by 0.01 e in the median, and by about 0.3 e at most, in perchlorates, where our DFT code's match a calculation with all the electrons."}, "notes": ["A Bader charge is not an oxidation state: in a salt it's usually smaller, and in an alloy it also counts how the atoms share the space.", "Our own script averages the atoms' charges, and gives any maximum of the density on a bond between two like atoms of a non-metal or metalloid to those atoms.", "Electrons between the atoms, as in an electride, count as an atom's unless the density has a maximum there.", "The values leave out spin–orbit coupling."], "values": {"mean_charges_e": {"Sr": 1.48, "Au": -0.62, "Ga": 0.75}, "mean_basin_volumes_Å3": {"Sr": 17.9, "Au": 25.5, "Ga": 12.6}}, "structure": {"cell": {"a": 9.303}, "sites": [["Sr", "8c", 0.25, 0.25, 0.25], ["Au", "24e", 0.2776, 0, 0], ["Ga", "4a", 0, 0, 0]], "relaxed_in": "r²SCAN", "starting_structure": "a calculated one from the Alexandria database"}, "ground_state": {"method": "r²SCAN", "program": "our DFT code", "energy_above_hull_meV_per_atom": 43, "magnetic_order": "none"}, "run_times": {"this_property": ["Our DFT code, r²SCAN single point with Bader charges (9 atoms, 432 k-points): 14 s on 4 vCPUs (AMD EPYC)."]}}